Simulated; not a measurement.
{"formula": "In4SeS3", "space_group": "Pmn2_1", "property": "orbital make-up of the electronic states", "method": {"name": "r²SCAN+rVV10, with Löwdin's projections of the states", "program": "our DFT code", "known_error": "In our tests on 61 crystals, our DFT code and VASP agreed within 0.05 eV on a centre and 1 point on a share nine times in ten, but another choice of orbitals often changes a share by 10 to 60% of itself, and typically moves a centre by 0.1 eV, or by 0.3 for an early metal's d and 0.7 for a metal's p."}, "notes": ["Our DFT code projects the states on free atoms' orbitals, made orthogonal by Löwdin's method, and our own script averages over energy, so counts and shares are approximate.", "A shell's centre is the mean energy of the middle 80% of its filled states, over all its element's atoms, and its marks are the means around their 10% and 90% points. Its count includes its share of the bonds, so a formally empty shell has one too.", "Energies are from the valence-band top, and states are counted down to −17 eV. A shell may have gaps between its marks, so its centre is a mean and needn't be a level. Weight in a distant band can pull a mark far out, and the centre too.", "The shares of the highest filled and the lowest empty state are means over any states that are degenerate with them. Those within 0.3 eV can differ, since a flatter band nearby can outweigh that state.", "The rest of the states lies in shells that aren't named, such as most elements' outer s, or in no orbital, as between the atoms.", "These states are calculated without spin–orbit coupling, which would split In 5p and Se 4p."], "caution": "The crystal's structure or ground state is in some doubt; see the notes after the results.", "values": {"filled_shells": {"In 5s": {"electrons_per_atom": 1.3, "centre_eV": -3.88, "lower_mark_eV": -8.8, "upper_mark_eV": -0.3}, "In 5p": {"electrons_per_atom": 1.3, "centre_eV": null, "lower_mark_eV": null, "upper_mark_eV": -0.8}, "Se 4p": {"electrons_per_atom": 4.5, "centre_eV": -2.66, "lower_mark_eV": -5.3, "upper_mark_eV": -0.8}, "S 3p": {"electrons_per_atom": 4.7, "centre_eV": -2.71, "lower_mark_eV": -5.4, "upper_mark_eV": -0.9}}, "shares_within_0.3_eV_of_the_valence_band_top_percent": {"In 5s": 42, "S 3p": 28, "In 5p": 15, "Se 4p": 12, "the rest": 3}, "shares_within_0.3_eV_of_the_conduction_band_bottom_percent": {"In 5p": 58, "In 5s": 22, "S 3p": 8, "Se 4p": 3, "the rest": 9}, "shares_of_the_highest_filled_state_percent": {"In 5s": 35, "S 3p": 31, "Se 4p": 21, "In 5p": 10, "the rest": 2}, "shares_of_the_lowest_empty_state_percent": {"In 5p": 59, "In 5s": 21, "S 3p": 8, "Se 4p": 2, "the rest": 10}}, "structure": {"cell": {"a": 7.869, "b": 9.598, "c": 6.394}, "sites": [["In", "2a", 0, 0.1213, 0], ["In", "2a", 0, 0.8678, 0.4901], ["In", "4b", 0.2256, 0.3443, 0.4647], ["Se", "2a", 0, 0.8606, 0.8985], ["S", "2a", 0, 0.1163, 0.3907], ["S", "4b", 0.2443, 0.2649, 0.8924]], "relaxed_in": "r²SCAN+rVV10", "starting_structure": "a calculated one from the Alexandria database"}, "ground_state": {"method": "r²SCAN+rVV10", "program": "our DFT code", "energy_above_hull_meV_per_atom": 143, "magnetic_order": "none"}, "notes_on_the_results": {"notes": ["Part of In 5p lies far down, among the s bands, which pull its lower mark down to −12.7 eV, and can pull its centre too, which comes out at −4.76 eV, so neither is given as a value.", "The remaining notes are on the crystal's structure and ground state.", "At its size, the gap in r²SCAN+rVV10 is typically 20 to 40% too narrow, by our tests, and can be under half the real one."]}, "run_times": {"this_property": ["Our DFT code, r²SCAN+rVV10 single point with density of states (16 atoms, 48 k-points, 378-point k-mesh for the density of states): 57 s on 16 vCPUs (AMD EPYC)."]}}